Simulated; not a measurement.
{"formula": "ZnGa8Al2", "space_group": "C2/m", "property": "orbital make-up of the electronic states", "method": {"name": "r²SCAN, with Löwdin's projections of the states", "program": "our DFT code", "known_error": "In our tests on 61 crystals, our DFT code and VASP agreed within 0.05 eV on a centre and 1 point on a share nine times in ten, but another choice of orbitals often changes a share by 10 to 60% of itself, and typically moves a centre by 0.1 eV, or by 0.3 for an early metal's d and 0.7 for a metal's p."}, "notes": ["Our DFT code projects the states on free atoms' orbitals, made orthogonal by Löwdin's method, and our own script averages over energy, so counts and shares are approximate.", "A shell's centre is the mean energy of the middle 80% of its filled states, over all its element's atoms, and its marks are the means around their 10% and 90% points. Its count includes its share of the bonds, so a formally empty shell has one too.", "In our tests against measurement (in arXiv:1505.05245 and arXiv:2007.11150), r²SCAN put the d states of Zn and Cd 1.6 to 3.2 eV too high.", "Energies are from the Fermi level, and states are counted down to −17 eV. A shell may have gaps between its marks, so its centre is a mean and needn't be a level. Weight in a distant band can pull a mark far out, and the centre too.", "Densities of states are of both spins, and are converged to about 5%, except beside narrow peaks and in dips. Those at the Fermi level are averaged over about 0.1 eV, so beside a steep edge they take in its tail.", "The rest of the states lies in shells that aren't named, such as most elements' outer s, or in no orbital, as between the atoms. Most metals' empty p shells aren't projected on, so their neighbours' counts and shares take in part of that weight."], "structure": {"cell": {"a": 17.469, "b": 4.004, "c": 5.722, "beta": 102.93}, "sites": [["Zn", "2a", 0, 0, 0], ["Ga", "4i", 0.1195, 0, 0.7851], ["Ga", "4i", 0.1332, 0, 0.3103], ["Ga", "4i", 0.2946, 0, 0.9117], ["Ga", "4i", 0.4764, 0, 0.6943], ["Al", "4i", 0.2975, 0, 0.4014]], "relaxed_in": "r²SCAN", "starting_structure": "a calculated one from the Alexandria database"}, "values": {"filled_shells": {"Zn 3d": {"electrons_per_atom": 9.9, "centre_eV": -7.96, "lower_mark_eV": -8.2, "upper_mark_eV": -7.6}, "Ga 4s": {"electrons_per_atom": 1.2, "centre_eV": -5.66, "lower_mark_eV": -10.1, "upper_mark_eV": -1.2}, "Ga 4p": {"electrons_per_atom": 2.0, "centre_eV": -4.13, "lower_mark_eV": -9.1, "upper_mark_eV": -0.7}, "Al 3p": {"electrons_per_atom": 1.8, "centre_eV": -5.04, "lower_mark_eV": -9.9, "upper_mark_eV": -1.0}}, "states_at_the_fermi_level_per_eV_per_atom": 0.34, "mean_states_per_eV_per_atom_in_ranges_from_the_fermi_level": {"−1.5 to 0 eV": 0.34, "−0.3 to 0 eV": 0.35, "0 to 0.3 eV": 0.34, "0 to 1.5 eV": 0.37}, "shares_at_the_fermi_level_percent": {"Ga 4p": 57, "Ga 4s": 21, "Al 3p": 10, "the rest": 12}, "states_at_the_fermi_level_per_eV_per_atom_of_its_element": {"Zn 3d": 0.017, "Ga 4s": 0.099, "Ga 4p": 0.26, "Al 3p": 0.19}}, "ground_state": {"method": "r²SCAN", "program": "our DFT code", "energy_above_hull_meV_per_atom": 108, "magnetic_order": "none"}, "notes_on_the_results": {"notes": ["Within 1.5 eV of the Fermi level the density of states, per eV and atom and averaged over about 0.1 eV, is highest (0.40) at +1.00 eV. Within 1.5 eV of the Fermi level it is lowest (0.33) at −1.00 eV."]}, "run_times": {"this_property": ["Our DFT code, r²SCAN single point with density of states (11 atoms, 567 k-points, 3,468-point k-mesh for the density of states): 66 s on 16 vCPUs (AMD EPYC)."]}}